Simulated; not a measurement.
{"formula": "CrV3(PO4)6", "space_group": "R3", "property": "Bader charges", "method": {"name": "r²SCAN+U (U = 1 eV on Cr and 1 eV on V), with Bader's analysis of the density", "program": "our DFT code", "known_error": "In our tests on over 100 crystals, our DFT code's and VASP's mean charges of an element differed by 0.01 e in the median, and by about 0.3 e at most, in perchlorates, where our DFT code's match a calculation with all the electrons."}, "notes": ["Sites are numbered by element in the order of the structure's list, and are given only where an element's atoms differ by 0.05 e or more.", "A Bader charge is not an oxidation state: in a salt it's usually smaller, and in an alloy it also counts how the atoms share the space.", "Our own script averages the atoms' charges, and gives any maximum of the density on a bond between two like atoms of a non-metal or metalloid to those atoms.", "The remaining notes are on the crystal's structure and ground state.", "In our tests on oxides, the gap in r²SCAN with a U missed measured ones by 0.5 eV on average, and was about as often too wide as too narrow.", "r²SCAN+U can choose the wrong magnetic order, or give one to a crystal that really has none."], "caution": "The crystal's structure or ground state is in some doubt; see the notes after the results.", "values": {"mean_charges_e": {"Cr": 2.06, "V": 2.51, "P": 3.91, "O": -1.38}, "charges_of_unlike_sites_e": {"O1": -1.37, "O2": -1.32, "O3": -1.3, "O4": -1.46, "O5": -1.32, "O6": -1.46, "O7": -1.39, "O8": -1.37}, "mean_basin_volumes_Å3": {"Cr": 7.5, "V": 6.1, "P": 2.8, "O": 15.4}}, "structure": {"cell": {"a": 8.3, "c": 21.454}, "sites": [["Cr", "3a", 0, 0, 0.0016], ["V", "3a", 0, 0, 0.2211], ["V", "3a", 0, 0, 0.4983], ["V", "3a", 0, 0, 0.7168], ["P", "9b", 0.0038, 0.2824, 0.108], ["P", "9b", -0.0023, 0.7198, 0.6093], ["O", "9b", -0.0112, 0.8136, 0.549], ["O", "9b", 0.064, 0.2099, 0.7634], ["O", "9b", 0.0023, 0.8226, 0.2695], ["O", "9b", 0.0708, 0.218, 0.0538], ["O", "9b", 0.1444, 0.4915, 0.1174], ["O", "9b", 0.1864, 0.7409, 0.6164], ["O", "9b", 0.1557, 0.4753, 0.8352], ["O", "9b", 0.192, 0.7315, 0.3313]], "relaxed_in": "r²SCAN+U (U = 1 eV on Cr and 1 eV on V)", "starting_structure": "a calculated one from the Materials Project"}, "ground_state": {"method": "r²SCAN+U", "program": "our DFT code", "energy_above_hull_meV_per_atom": 36, "magnetic_order": "ferromagnetic", "kind_of_order_is_decided_in_this_method": false}, "notes_on_the_results": {"notes": ["The basins leave out 3% of the cell, where the density is under 0.001 electrons per bohr³.", "The remaining notes are on the crystal's structure and ground state.", "The magnetic order is undecided, since the lowest states are too close to rank with confidence. The spins lie 8.3 Å or more apart and hardly couple, so they would be paramagnetic at all but the lowest temperatures."]}, "run_times": {"this_property": ["Our DFT code, r²SCAN+U single point with Bader charges (34 atoms, 98 k-points, spin-polarised): 56 s on 16 vCPUs (AMD EPYC)."]}}